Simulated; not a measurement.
{"title": "The residual resistivity of TaN (rock salt) with Al on sites of Ta, 2.9 for each 100 of all its sites, which is 6% of its Ta sites", "composition, at.%": {"Ta": 47.1, "N": 50.0, "Al": 2.9}, "the perfect crystal": "TaN (rock salt), Fm-3m (225)", "series": ["The residual resistivity of TaN (rock salt) with Al on sites of Ta", "The residual resistivity of TaN (rock salt) with defects, about 3 for each 100 of all the crystal's sites", "The residual resistivity of nitrides with Al on sites of the other element, about 3 for each 100 of all the crystal's sites"], "method": "The Kubo–Greenwood formula, summed by our own script on the levels and velocities of plane-wave PAW DFT in VASP 6.6.1, in r²SCAN, PBEsol and LDA, all on structures that PBEsol relaxed at 520 eV on 2×2×2 k-points. Each method has one self-consistent run on each cell, on 8 other inequivalent k-points, at 400 eV, with a Gaussian smearing of 0.1 eV and the PBE PAW datasets N, Al and Ta. The runs have no spin, and no moments were tried. A periodic cell conducts perfectly by itself, so each one's conductivity, as a mean over directions, was summed with an added scattering rate η of 0.1 to 0.5 eV (a Lorentzian's half width), and fitted to 1/(ρ + aη) + cη. The result is the cells' mean ρ, and the extrapolation is our own. The atoms are at rest, so it leaves out phonons, as well as grain boundaries, surfaces, spin–orbit coupling and localisation beyond the cell.", "structures found by": "Three supercells of different shapes each had 104 Ta and 104 N sites. In each, 6 random Ta atoms were replaced by Al. Each cell was shaken and relaxed on the learned potential PET-MAD, and PBEsol then relaxed its atoms and its cell. The disorder is frozen in, and wasn't annealed. We didn't calculate whether the crystal would hold so much, or would hold it in this form, so a real film may instead have other defects, clusters or a second phase.", "our tests": "We compared about 680 of our results with about 3 defects for each 100 sites, in PBEsol, with the dilute limit by another method and program, which they needn't match exactly. In hosts with ample carriers, about 530 defects with no spin gave a median of 0.99 times that limit, with four fifths between 0.78 and 1.22 times, and all between 0.3 and 2.5. Another 70 weak scatterers, whose limit is under 5 µΩ·cm, gave 0.8 to 2.3 times, and 34 that were run with spin 0.2 to 1.9. In semimetals and other hosts with few carriers, 46 gave 0.1 to 3.3 times. That leaves out the cases that we call unresolved and ten whose guests lay in another place, and no larger amount was compared. The functionals share these errors, so their spread is no bound on them.", "lab check": "This method narrowly passed its lab check on crystals. r²SCAN (or PBEsol, for three with moments) was off by a factor of 1.32 on average, where our limit for passing is 1.35, against the measured residual resistivities of 21 crystals with 2 to 26% of vacancies or solutes. It gave 0.6 to 1.3 times the measured value, but 3.5 times for one nitride whose perfect crystal is unstable. It put in the right order all ten pairs that differ only in amount, and whose measured values differ by over 20%. None had interstitials or exchanged atoms, and none was of NiAl, TiN, Ru, Mo, Rh or Ir.", "doubts": ["Some of these results are doubtful; see the notes after them."], "the methods' range, as % of their mean": 8, "each element's rough share of the states at the Fermi level within the atoms' spheres, in r²SCAN, %": {"Ta": 87, "N": 13, "Al": 0}, "the first cell": {"vectors, Å": [[10.833, 6.607, -0.03], [-6.485, 8.813, -6.519], [-4.358, 6.598, 10.885]], "atoms, Å": [["N", -2.14, 4.34, 0.2], ["N", -4.32, 11.11, -4.31], ["N", -2.14, 13.17, -4.22], ["N", 6.5, 6.86, 2.18], ["N", 8.58, 8.89, 2.17], ["N", -0.14, 4.34, 2.17], ["N", 2.13, 11.18, -2.26], ["N", 4.32, 13.17, -2.33], ["N", -4.26, 8.81, -2.27], ["N", -0.01, 6.7, 0.02], ["N", 2.12, 8.66, 0.06], ["N", 4.38, 11.18, 0.01], ["N", -4.34, 6.51, 0.1], ["N", 2.2, 6.72, 2.07], ["N", 4.54, 8.76, 2.14], ["N", 6.56, 10.93, 2.15], ["N", -2.15, 6.39, 2.1], ["N", -4.14, 13.18, -2.2], ["N", 4.31, 6.49, 4.34], ["N", 6.48, 8.74, 4.17], ["N", -2.14, 4.46, 4.17], ["N", -2.17, 11.21, -2.24], ["N", -0.16, 13.15, -2.16], ["N", 2.24, 15.55, -2.25], ["N", -6.51, 10.94, -2.26], ["N", -2.24, 8.71, 0.08], ["N", 0.03, 11.07, 0.12], ["N", 2.2, 13.07, 0.04], ["N", 4.27, 15.58, 0.08], ["N", -4.32, 10.9, 0.11], ["N", 0.05, 8.95, 2.1], ["N", 2.01, 11.06, 2.12], ["N", 4.37, 13.09, 2.08], ["N", -4.33, 8.9, 2.12], ["N", -0.09, 6.51, 4.47], ["N", 2.11, 8.69, 4.41], ["N", 4.36, 11.12, 4.31], ["N", -4.39, 6.47, 4.47], ["N", -4.31, 15.33, -0.08], ["N", 4.41, 8.62, 6.42], ["N", 6.46, 11.12, 6.62], ["N", -2.14, 6.47, 6.45], ["N", -2.18, 13.14, -0.16], ["N", 0.0, 15.53, -0.1], ["N", 2.21, 17.49, 0.12], ["N", -6.56, 13.36, 0.05], ["N", -2.04, 10.93, 2.18], ["N", 0.03, 12.97, 2.16], ["N", 2.12, 15.48, 2.14], ["N", -6.49, 10.9, 2.16], ["N", -2.18, 8.95, 4.41], ["N", 0.01, 10.94, 4.21], ["N", 2.11, 13.09, 4.43], ["N", 4.39, 15.58, 4.34], ["N", -4.33, 10.84, 4.4], ["N", 0.02, 8.96, 6.44], ["N", 2.12, 11.0, 6.5], ["N", 4.41, 13.04, 6.41], ["N", -4.37, 8.92, 6.48], ["N", -6.55, 15.31, 2.3], ["N", 2.12, 9.0, 8.76], ["N", 4.33, 11.02, 8.69], ["N", 6.41, 13.03, 8.8], ["N", -4.33, 13.38, 2.11], ["N", -2.23, 15.42, 2.3], ["N", -0.01, 17.43, 2.07], ["N", -8.64, 13.29, 2.08], ["N", -2.24, 13.39, 4.33], ["N", 0.04, 15.4, 4.25], ["N", 2.16, 17.5, 4.54], ["N", -6.52, 13.39, 4.35], ["N", -2.26, 10.89, 6.58], ["N", 0.08, 13.36, 6.46], ["N", 2.09, 15.53, 6.56], ["N", -6.7, 10.92, 6.58], ["N", -2.16, 8.94, 8.72], ["N", -0.03, 10.91, 8.71], ["N", 2.07, 13.37, 8.81], ["N", 4.36, 15.49, 8.64], ["N", -4.38, 10.84, 8.7], ["N", -6.55, 17.78, 4.29], ["N", 6.45, 4.32, -0.02], ["N", 8.7, 6.64, -0.13], ["N", -0.01, 2.31, -0.08], ["N", -4.3, 15.3, 4.3], ["N", -2.23, 17.75, 4.27], ["N", -0.02, 19.86, 4.53], ["N", -8.63, 15.26, 4.28], ["N", -4.29, 13.34, 6.47], ["N", -2.27, 15.31, 6.64], ["N", 0.09, 17.74, 6.52], ["N", -4.39, 6.55, -4.35], ["N", 2.14, 6.79, -2.23], ["N", 4.36, 8.74, -2.23], ["N", 6.46, 11.09, -2.41], ["N", -2.15, 6.74, -2.27], ["N", 2.17, 4.23, 0.02], ["N", 4.34, 6.77, -0.11], ["N", 6.48, 8.78, 0.18], ["N", -2.22, 8.72, -4.25], ["N", 0.05, 11.19, -4.33], ["N", 2.34, 13.17, -4.33], ["N", 4.34, 15.19, -4.27], ["N", 0.05, 8.69, -2.26], ["Al", 4.39, 13.16, -4.34], ["Al", 6.55, 8.88, 2.17], ["Al", -2.18, 4.34, 2.19], ["Al", -2.14, 13.22, -2.2], ["Al", -0.01, 10.98, 2.16], ["Al", 2.12, 17.62, 6.51], ["Ta", 6.53, 8.93, -2.08], ["Ta", -6.44, 8.89, -6.4], ["Ta", 2.15, 2.05, 0.0], ["Ta", 4.3, 4.55, 0.06], ["Ta", 6.51, 6.56, 0.08], ["Ta", 8.65, 8.79, -0.07], ["Ta", -0.05, 8.94, -4.4], ["Ta", 2.23, 10.93, -4.44], ["Ta", -2.2, 4.48, -2.08], ["Ta", 0.0, 6.49, -2.22], ["Ta", 2.19, 8.97, -2.09], ["Ta", 4.3, 10.96, -2.15], ["Ta", 0.02, 4.51, -0.02], ["Ta", 2.17, 6.47, -0.07], ["Ta", 4.31, 8.94, -0.03], ["Ta", 6.54, 10.95, -0.14], ["Ta", -0.01, 2.06, 2.08], ["Ta", 2.11, 4.51, 2.18], ["Ta", 4.36, 6.55, 2.09], ["Ta", -4.38, 8.89, -4.44], ["Ta", -2.13, 10.95, -4.42], ["Ta", 0.09, 13.38, -4.34], ["Ta", 2.17, 15.4, -4.43], ["Ta", -4.31, 6.63, -2.11], ["Ta", -2.09, 8.96, -2.07], ["Ta", -0.03, 10.93, -2.14], ["Ta", 2.11, 13.35, -2.15], ["Ta", 4.41, 15.36, -2.09], ["Ta", -2.18, 6.5, -0.1], ["Ta", -0.06, 8.88, -0.09], ["Ta", 2.21, 10.89, -0.07], ["Ta", 4.34, 13.36, -0.09], ["Ta", 0.0, 6.66, 2.24], ["Ta", 2.28, 8.89, 2.23], ["Ta", 4.25, 10.91, 2.15], ["Ta", 0.08, 4.35, 4.38], ["Ta", 2.07, 6.53, 4.24], ["Ta", 4.28, 8.88, 4.29], ["Ta", 6.51, 10.91, 4.42], ["Ta", -4.33, 11.0, -2.08], ["Ta", 0.06, 15.34, -2.24], ["Ta", 2.16, 17.7, -2.08], ["Ta", -4.42, 8.7, -0.07], ["Ta", -2.15, 10.95, -0.06], ["Ta", 0.03, 13.29, 0.01], ["Ta", 2.15, 15.29, -0.05], ["Ta", -4.29, 6.66, 2.28], ["Ta", -2.15, 8.68, 2.25], ["Ta", 2.19, 13.26, 2.23], ["Ta", 4.31, 15.28, 2.21], ["Ta", -2.23, 6.66, 4.28], ["Ta", -0.04, 8.68, 4.25], ["Ta", 2.21, 10.89, 4.3], ["Ta", 4.3, 13.33, 4.28], ["Ta", -2.22, 4.29, 6.41], ["Ta", 0.01, 6.74, 6.66], ["Ta", 2.22, 8.77, 6.59], ["Ta", 4.31, 10.85, 6.47], ["Ta", -6.49, 11.14, -0.05], ["Ta", -4.4, 13.11, -0.05], ["Ta", -2.14, 15.31, 0.11], ["Ta", 0.08, 17.74, -0.1], ["Ta", -4.31, 11.13, 2.27], ["Ta", -2.15, 13.2, 2.15], ["Ta", -0.07, 15.24, 2.06], ["Ta", 2.14, 17.69, 2.3], ["Ta", -4.31, 8.64, 4.3], ["Ta", -2.16, 11.15, 4.4], ["Ta", -0.08, 13.19, 4.31], ["Ta", 2.23, 15.31, 4.33], ["Ta", -4.3, 6.7, 6.66], ["Ta", -2.17, 8.68, 6.55], ["Ta", -0.07, 11.14, 6.49], ["Ta", 2.25, 13.25, 6.62], ["Ta", 4.26, 15.28, 6.48], ["Ta", -2.24, 6.68, 8.64], ["Ta", -0.01, 8.7, 8.62], ["Ta", 2.15, 11.18, 8.69], ["Ta", 4.24, 13.26, 8.56], ["Ta", -6.48, 13.11, 2.22], ["Ta", -4.39, 15.56, 2.13], ["Ta", -2.2, 17.6, 2.07], ["Ta", 0.04, 19.67, 2.27], ["Ta", -6.5, 11.15, 4.38], ["Ta", -4.36, 13.09, 4.28], ["Ta", -2.13, 15.56, 4.48], ["Ta", -0.02, 17.65, 4.29], ["Ta", -4.45, 11.12, 6.54], ["Ta", -2.11, 13.13, 6.5], ["Ta", -0.12, 15.51, 6.45], ["Ta", -4.3, 8.64, 8.65], ["Ta", -2.2, 11.14, 8.75], ["Ta", -0.07, 13.12, 8.6], ["Ta", -8.69, 13.1, 4.29], ["Ta", -6.47, 15.56, 4.47], ["Ta", -4.4, 17.51, 4.38], ["Ta", -2.23, 19.92, 4.4], ["Ta", -6.47, 13.1, 6.49]]}, "notes_on_the_results": {"doubts": ["The perfect crystal should give zero, but gives 15 µΩ·cm in r²SCAN, 14 µΩ·cm in PBEsol and 13 µΩ·cm in LDA, as the fit can take low transitions between a crystal's own bands for scattering, and a distorted host may truly scatter. So the method may not resolve this value, which could be much too high.", "Even with no defects, the shaken crystal's atoms ended 0.14 Å (rms) from the sites that another functional gave, so the host is unstable, or its structure depends on the functional. Its own distortion is in these values and in the perfect crystal's.", "In a test in PBEsol, a small cell of this perfect crystal distorted by itself, so part of the value may come from the host's own distortion. "]}, "run_times": ["relaxations with the learned potential PET-MAD, and not DFT, 4 runs (208 atoms): 37 to 127 s each on 4 vCPUs (AMD EPYC, Intel Xeon).", "PBEsol relaxation, in VASP, 7 runs (208 atoms): 1,986 to 4,467 s each on 32 vCPUs (AMD EPYC, Intel Xeon).", "r²SCAN single point with optical matrix elements, in VASP, 6 runs (208 atoms): 1,016 to 2,210 s each on 32 vCPUs (AMD EPYC).", "PBEsol single point with optical matrix elements, in VASP, 6 runs (208 atoms): 845 to 1,526 s each on 32 vCPUs (AMD EPYC, Intel Xeon).", "LDA single point with optical matrix elements, in VASP, 6 runs (208 atoms): 778 to 1,843 s each on 32 vCPUs (AMD EPYC, Intel Xeon)."]}